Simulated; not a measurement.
{"formula": "Cs2UCl6", "space_group": "P-3m1", "property": "electronic permittivity and Born charges", "method": {"name": "HSE06 perturbation theory, with the ions held, on the structure from r²SCAN+U (U = 1 eV on uranium), in its magnetic order", "program": "dft", "known_error": "In our tests of HSE06 on 15 magnetic insulators, beside four in which it gave no value or didn't finish, the electronic permittivity was typically 6% from the measured one, and no crystal's mean error was much over 10%, except in two compounds of Eu, whose values were 20 and 51% too high."}, "notes": ["The indices and the reflectance, at normal incidence, hold well below the gap and above the vibrations, and the polarisability is by Clausius and Mossotti's relation. A single permittivity is a mean over directions, and the single index and the reflectance follow from the mean electronic permittivity. The principal indices are listed lowest first, and the birefringence is their spread.", "Tensors have x along a and y in the plane of a and b, and a Born tensor is that of the atom at its site's listed position, with a row for each direction of the field.", "The structure's stability wasn't tested in HSE06.", "The values leave out spin–orbit coupling.", "The remaining notes are on the crystal's structure and ground state.", "The ground state's moments on uranium are the spins alone, without the orbital moments that spin–orbit coupling brings. The real moments on uranium, and their order, may be quite different, or they may vanish.", "In our tests on UO₂, CeO₂ and CeF₃, the gap in r²SCAN+U was about 1 to 3 eV too narrow (against the measured gaps in Chen and Kaltsoyannis, J. Phys. Chem. C 126, 11426, 2022; Lukens et al., Chemical Science, 2023; and Itoh et al., Journal of Luminescence, 2009).", "With spin–orbit coupling a gap in r²SCAN+U is usually too narrow, so it needn't be nearer the real one than the gap without.", "r²SCAN+U can choose the wrong magnetic order, or give one to a crystal that really has none."], "caution": "The crystal's structure or ground state is in some doubt; see the notes after the results.", "structure": {"cell": {"a": 7.533, "c": 6.126}, "sites": [["Cs", "2d", "1/3", "2/3", 0.2669], ["U", "1a", 0, 0, 0], ["Cl", "6i", 0.1673, 0.8327, 0.7597]], "relaxed_in": "r²SCAN+U (U = 1 eV on uranium)", "starting_structure": "a measured one from the Crystallography Open Database"}, "values": {"electronic_permittivity": 2.77, "refractive_index": 1.66, "principal_refractive_indices": [1.645, 1.673, 1.673], "birefringence": 0.028, "reflectance_below_the_gap": 0.062, "electronic_polarisability_Å3_per_formula_unit": 26.6, "electronic_permittivity_tensor": [[2.8, 0, 0], [0, 2.8, 0], [0, 0, 2.7]], "born_charges_e": [{"site": "Cs", "mean": 1.37, "tensor": [[1.4, 0, 0], [0, 1.4, 0], [0, 0, 1.33]]}, {"site": "U", "mean": 4.12, "tensor": [[4.28, 0, 0], [0, 4.28, 0], [0, 0, 3.81]]}, {"site": "Cl", "mean": -1.14, "tensor": [[-1.41, 0.4, 0.59], [0.4, -0.95, -0.34], [0.55, -0.32, -1.08]]}]}, "ground_state": {"method": "r²SCAN+U", "program": "dft", "energy_above_hull_meV_per_atom": 0, "magnetic_order": "ferromagnetic", "kind_of_order_is_decided_in_this_method": false}, "notes_on_the_results": {"notes": ["The remaining notes are on the crystal's structure and ground state.", "The magnetic order is undecided, since the lowest states are too close to rank with confidence.", "The gap depends on the order: in r²SCAN+U and on the same k-points, another state, with opposed spins and no net moment, has a gap that is 0.09 eV wider."]}, "run_times": {"this_property": ["HSE06 single point (9 atoms, 18 k-points, spin-polarised): 76 s on 16 vCPUs (AMD EPYC).", "HSE06 DFPT permittivity and Born charges with their ground state (9 atoms, 18 k-points, 32-point k-mesh for the field's response in a reduced basis, 288-point k-mesh for the sum of the electric susceptibility, 2×2×2 k-mesh for the exact exchange in that response, spin-polarised): 37 min on 32 vCPUs (AMD EPYC).", "Together these used 20 vCPU-hours."]}}